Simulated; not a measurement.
{"formula": "SrGaOsO6", "space_group": "P312", "property": "electric field gradients and quadrupole couplings", "method": {"name": "r²SCAN", "program": "dft", "known_error": "These runs use the DFT code's usual PAW data, as the ground state did."}, "notes": ["The gradients are for atoms at rest. Vzz is the tensor's principal value of largest size. A coupling is the size of eQVzz/h, for the isotope's tabulated quadrupole moment Q (Stone, IAEA, INDC(NDS)-0833, 2021).", "Spin–orbit coupling is left out, which can move the gradients at and beside Os. In our tests it moved some heavy elements' by next to nothing, and Bi's in Bi₂Se₃ by over half.", "We haven't compared a gradient at Os with measurement, so the known error doesn't cover it.", "The gradients are those of the magnetic state, whose order, uneven filling of the orbitals or slight distortion can give a site a gradient or an asymmetry that the structure's symmetry forbids. Where it makes a site's atoms differ, the largest is given. An NQR line leaves out the hyperfine field of that order, which would split it.", "The gradient at Os depends on how its open d shell is filled, which spin–orbit coupling, left out here, can change. In our tests on four salts of Fe with nearly degenerate d orbitals, the splittings were mostly 1.6 to 3 times too large.", "The remaining notes are on the crystal's structure and ground state.", "The ground state's two gaps alone don't show whether spin–orbit coupling has inverted the bands.", "The magnetic orders were compared without spin–orbit coupling, which is strong on Os, and can change which is lowest.", "r²SCAN can choose the wrong magnetic order, or give one to a crystal that really has none."], "caution": "The crystal's structure or ground state is in some doubt; see the notes after the results.", "structure": {"cell": {"a": 5.162, "c": 5.289}, "sites": [["Sr", "1a", 0, 0, 0], ["Ga", "1d", "1/3", "2/3", 0.5], ["Os", "1f", "2/3", "1/3", 0.5], ["O", "6l", 0.3956, 0.0123, 0.7029]], "relaxed_in": "r²SCAN", "starting_structure": "a calculated one from the Alexandria database"}, "values": {"sites": {"Sr": {"Vzz_1e21_V_per_m2": -0.79, "asymmetry": 0.01, "isotope": "87Sr", "quadrupole_coupling_size_MHz": 5.85, "highest_NQR_line_MHz": 0.976}, "Ga": {"Vzz_1e21_V_per_m2": -0.68, "asymmetry": 0.55, "isotope": "69Ga", "quadrupole_coupling_size_MHz": 2.8, "highest_NQR_line_MHz": 1.47}, "Os": {"Vzz_1e21_V_per_m2": -34.9, "asymmetry": 0.19, "Vzz_axis": "along c", "isotope": "189Os", "quadrupole_coupling_size_MHz": 726, "highest_NQR_line_MHz": 365}, "O": {"Vzz_1e21_V_per_m2": 5.29, "asymmetry": 0.6, "isotope": "17O", "quadrupole_coupling_size_MHz": 3.28, "highest_NQR_line_MHz": 0.926}}}, "ground_state": {"method": "r²SCAN", "program": "dft", "energy_above_hull_meV_per_atom": 36, "magnetic_order": "antiferromagnetic"}, "notes_on_the_results": {"notes": ["By Löwdin's projections in the DFT code, Os's d orbitals hold 5.45 electrons, and dxy + dx²−y² − (dxz + dyz)/2 − dz² is −0.30, with z along the axis of Vzz. These counts move charge from anions to cations, so they compare only between sites with like neighbours, and to about 0.03 electron. A positive imbalance makes Vzz more positive, but uneven p orbitals, which aren't counted, often outweigh it.", "The remaining notes are on the crystal's structure and ground state.", "Without a U, the gap in r²SCAN of a compound with moments on an open d shell can be several times too narrow."]}, "run_times": {"this_property": ["r²SCAN single point with electric field gradients (18 atoms, 500 k-points, spin-polarised): 88 s on 16 vCPUs (Intel Xeon).", "r²SCAN single point (18 atoms, 500 k-points, spin-polarised): 1.8 min on 16 vCPUs (Intel Xeon).", "Together these used 53 vCPU-minutes."]}}